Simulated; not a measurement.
{"formula": "Ir3Ge7", "space_group": "Im-3m", "property": "relaxed structure and formation energy", "method": {"name": "r²SCAN", "program": "our DFT code", "known_error": "On alloys and other crystals with few anions or none in our tests, it missed measured formation enthalpies by 0.05 eV per atom and volumes by 1.5% on average."}, "notes": ["A learned potential took the relaxation's first steps, and DFT finished it. No distortion of lower symmetry was looked for, except any that an order of spins or orbitals brings, so the crystal may be unstable against one.", "The values with spin–orbit coupling rest on a further run, with no atom moved. All the others leave it out. In our tests on six compounds, our DFT code and VASP differed by 0.01 eV per atom on average in the coupling's effect on the formation energy.", "The hull is built from a list of measured and predicted phases of these elements, in the same method. Most of those were relaxed by a learned potential and then loosely by DFT, which in a few left the potential's cell as it was.", "In our tests the cohesive energies of 22 transition metals missed by 0.4 eV per atom on average, and a compound carries its elements' errors in proportion.", "The states at the Fermi level are averaged over about 0.1 eV.", "A label such as Ge1 counts that element's sites, in the structure's order.", "The formation energy is relative to fcc Ir and diamond Ge.", "Our list of phases has no other structure of this formula, so none was compared."], "structure": {"cell": {"a": 8.704}, "sites": [["Ir", "12e", 0.3398, 0, 0], ["Ge", "12d", 0.25, 0, 0.5], ["Ge", "16f", 0.1673, 0.1673, 0.1673]], "relaxed_in": "r²SCAN", "before_relaxation": {"source": "a calculated one from the Materials Project", "space_group": "Im-3m", "cell": {"a": 8.708}, "sites": [["Ir", "12e", 0.3395, 0, 0], ["Ge", "12d", 0.25, 0, 0.5], ["Ge", "16f", 0.1673, 0.1673, 0.1673]]}}, "values": {"formation_energy_eV_per_atom": -0.23, "energy_above_hull_meV_per_atom": 10, "cohesive_energy_eV_per_atom": 5.08, "band_gap_eV": 0.0, "states_at_fermi_level_per_eV_per_atom": 0.07, "unenhanced_sommerfeld_coefficient_mJ_per_K2_per_mol_of_atoms": 0.15, "density_g_per_cm3": 10.93, "volume_Å3_per_atom": 16.49, "magnetic_order": "none", "formation_energy_with_spin_orbit_eV_per_atom": -0.216, "band_gap_with_spin_orbit_eV": 0.0, "states_at_fermi_level_with_spin_orbit_per_eV_per_atom": 0.13, "dimensions_of_bonding": 3, "is_polar": false, "nearest_neighbours_Å": {"Ge–Ge": 2.49, "Ir–Ge": 2.55}, "neighbours": {"Ir": "8 Ge (4 at 2.55 and 4 at 2.58 Å) and 1 Ir at 2.79 Å", "Ge1": "4 Ir at 2.58 Å and 4 Ge at 3.08 Å", "Ge2": "4 Ge (1 at 2.49 and 3 at 2.91 Å) and 3 Ir at 2.55 Å"}, "lowest_mixture_of_other_formulas": [{"formula": "Ir4Ge5", "space_group": "P-4c2", "share_of_atoms": 0.675, "formation_energy_eV_per_atom": -0.355, "structure_is_from": "the Materials Project"}, {"formula": "Ge", "share_of_atoms": 0.325}], "energy_above_that_mixture_meV_per_atom": 10}, "measured": ["Measured: band gap 0 eV (a metal, no gap)."], "notes_on_the_results": {"notes": ["The relaxed crystal is itself among the listed phases, one from the Materials Project, and the Materials Project or the COD lists a sample in its space group.", "No lower state came from starting with parallel spins.", "It has no gap, as the valence and conduction bands overlap, by at least 0.47 eV.", "With spin–orbit coupling it has no gap, as the valence and conduction bands overlap by at least 0.72 eV. Without it there is none, as they overlap by at least 0.47 eV. The two overlaps come from different k-points, so a change in them needn't all be the coupling's."]}, "run_times": {"relaxation_and_ground_state": ["Our DFT code, r²SCAN single point, 5 runs (20 atoms): from 13 s (5×5×5 k-mesh, light settings) to 63 s (5×5×5 k-mesh, spin-polarised, light settings) on 4 vCPUs (Intel Xeon), summing to 2.6 min.", "Our DFT code, r²SCAN relaxation (20 atoms, 5×5×5 k-mesh, 4 steps): 70 s on 16 vCPUs (Intel Xeon).", "Our DFT code, r²SCAN single point with band energies, 2 runs (20 atoms, 6×6×6 k-mesh): 14 s (bands at 47 k-points) and 22 s (bands at 107 k-points) on 16 vCPUs (Intel Xeon).", "Our DFT code, r²SCAN single point with band energies (20 atoms, 6×6×6 k-mesh, bands at 4 k-points): 25 s on 4 vCPUs (Intel Xeon).", "Our DFT code, r²SCAN single point with density of states (20 atoms, 4×4×4 k-mesh, 8×8×8 k-mesh for the density of states): 9 s on 16 vCPUs (Intel Xeon).", "Our DFT code, r²SCAN+SOC single point with density of states (20 atoms, 4×4×4 k-mesh, 8×8×8 k-mesh for the density of states): 2.6 min on 16 vCPUs (Intel Xeon).", "Our DFT code, r²SCAN+SOC single point with band energies (20 atoms, 4×4×4 k-mesh, bands at 9 k-points): 82 s on 16 vCPUs (Intel Xeon).", "Together these used 1.8 vCPU-hours."]}}